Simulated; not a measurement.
{"formula": "Ni12CuSn3", "space_group": "P4/mmm", "property": "magnetic ground state among collinear orders", "method": {"name": "r²SCAN", "program": "dft", "known_error": "On metals of V to Ni other than oxides and halides in our tests, it told rightly whether a magnet has a net moment or is an antiferromagnet in 82 of 96, made strong magnets' net moments 14% too large on average, and gave moments to 13 of 22 that have no magnetic order. Its competing phases and elements may have used any of our builds. Put on one zero, their energies agreed within 0.13 meV per atom in nine of ten, but about one magnetic run in fifty ended in another state."}, "notes": ["The moments are spins alone, and a site's is that within a sphere whose radius is about 0.4 of its atom's shortest bond.", "A label such as Ni1 counts that element's sites, in the structure's order.", "The values with spin–orbit coupling rest on a further run, with no atom moved and the spins started along c. All the others leave it out.", "Moments that are too large can reverse the polarisation's sign, as they do in iron.", "In our tests r²SCAN made most magnetic metals' net moments too large, a few by over half. A weak moment can be several times too large, and even a large one may not be real."], "caution": "Some of these results are doubtful; see the notes after them.", "values": {"magnetic_order": "ferromagnetic", "kind_of_order_is_decided_in_this_method": false, "net_moment_μB_per_formula_unit": 2.96, "magnetisation_T": 0.18, "site_moments_μB": {"Ni1": 0.73, "Ni2": 0.07, "Ni3": 0.18, "Ni4": 0.44, "Ni5": 0.1, "Cu": 0.04}, "spin_polarisation_at_fermi_level_percent": -64, "with_spin_orbit": {"sizes_of_spin_moments_μB": {"Ni": {"from": 0.05, "to": 0.72}}, "net_spin_moment_μB_per_formula_unit": 2.87}, "without_it_on_the_same_k_points": {"sizes_of_spin_moments_μB": {"Ni": {"from": 0.06, "to": 0.72}}, "net_spin_moment_μB_per_formula_unit": 2.91}, "list_of_orders": [{"order": "parallel spins", "energy_meV_per_magnetic_atom": 0}, {"order": "spins opposed in none of the Ni1–Ni1 pairs at 3.66 Å, none of the Ni4–Ni4 pairs at 3.66 Å and all at 11.16 Å", "energy_meV_per_magnetic_atom": 0.3}, {"order": "spins opposed in half of the Ni1–Ni1 pairs at 3.66 Å, half of the Ni4–Ni4 pairs at 3.66 Å and none at 11.16 Å (0.3 to 0.5 μB on only 3/5 of the Ni)", "energy_meV_per_magnetic_atom": 40}]}, "structure": {"cell": {"a": 3.663, "c": 14.438}, "sites": [["Ni", "1a", 0, 0, 0], ["Ni", "1b", 0, 0, 0.5], ["Ni", "2g", 0, 0, 0.2445], ["Ni", "4i", 0, 0.5, 0.1134], ["Ni", "4i", 0, 0.5, 0.371], ["Cu", "1c", 0.5, 0.5, 0], ["Sn", "1d", 0.5, 0.5, 0.5], ["Sn", "2h", 0.5, 0.5, 0.2409]], "relaxed_in": "r²SCAN", "starting_structure": "a calculated one from the Alexandria database"}, "ground_state": {"method": "r²SCAN", "program": "dft", "energy_above_hull_meV_per_atom": 36}, "notes_on_the_results": {"notes": ["By their coarse meshes of k-points, the list's energies can be several meV off.", "The polarisation is averaged over about 0.1 eV, and is negative since it favours the minority spin.", "The magnetic order is undecided, since the lowest states are too close to rank with confidence. One of them has opposed spins and no net moment, and the values are for another.", "This is the lowest state found from 16 collinear starts. The list's distances and energies, per magnetic atom, are from rougher runs with fewer k-points, on the structure relaxed from parallel spins. With the full k-points, and relaxed only where that promised a gain, the best other state lies 1.6 meV per magnetic atom higher. The list leaves out further states, from +43 up. The atoms that count as magnetic here are 5/12 of the Ni."]}}